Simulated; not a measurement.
{"formula": "Sr4AlNbO8", "space_group": "P2_1/c", "property": "point defect", "of": {"defect": "Nb vacancy"}, "method": {"name": "r²SCAN supercell at one k-point, searched from several starting structures in PBEsol, relaxed in VASP, given its energies by single points in our DFT code, corrected for its size, and set against HSE06's band edges", "program": "VASP 6.6.1 for the supercells' structures, with our DFT code for their energies, our DFT code for the band edges and the permittivity, and pydefect 0.10.1 for the correction", "known_error": "This sort of defect wasn't checked systematically, but donors' levels deeper than 0.1 eV were 0.4 eV from measured ones on average, and anion vacancies' 0.6 eV; formation energies were 0.5 eV off for Schottky and Frenkel pairs, nearly all in halides, and a like calculation of neutral oxygen vacancies was 0.8 eV off. All those tests but the oxygen vacancies' had VASP's energies for the supercells, and not our DFT code's. The cells weren't relaxed again in our DFT code, which would usually change the energies only slightly. A capture's relaxation and emission peak are more sensitive to that."}, "notes": ["Charges from +3 to −5 were calculated, in a supercell of 112 atoms whose images lie 9.2 Å apart. There, at one mean-value k-point, away from Γ, VASP relaxed 88 defect structures with PBEsol, and then, with r²SCAN, the best at each charge that the defect held. A relaxation stops, often at its first step in the second functional, once it is predicted to gain under 4 meV more in the first or 8 meV in the second, and that gain is counted. One that runs out of steps may have up to 50 meV left. The size correction (after Kumagai and Oba) uses a static permittivity of 16 to 43 by axis.", "The remaining notes are on the crystal's structure and ground state.", "In a wide-gap oxide of Ti, V, Nb, Ta, Mo or W, the gap in r²SCAN is typically 0 to 15% below the measured edge of absorption, by our tests."], "caution": "Some of these results are doubtful; see the notes after them.", "values": {"host_band_gap_eV": 4.61, "stable_charges": [3, 2, 1, 0, -1, -5], "further_charges_may_be_stable": true, "transition_levels": [{"charges": "+3/+2", "above_valence_band_eV": null, "below_conduction_band_eV": null}, {"charges": "+2/+1", "above_valence_band_eV": 0.89, "below_conduction_band_eV": 3.72}, {"charges": "+1/0", "above_valence_band_eV": 1.06, "below_conduction_band_eV": 3.55}, {"charges": "0/-1", "above_valence_band_eV": 1.31, "below_conduction_band_eV": 3.3}, {"charges": "-1/-5", "above_valence_band_eV": 2.3, "below_conduction_band_eV": 2.31}], "formation_energy_with_fermi_level_at_valence_band_top_eV": {"+3": null, "+2": null, "+1": 3.29, "0": 4.35, "-1": 5.66, "-2": 8.13, "-3": 10.29, "-4": 12.68, "-5": 14.86}, "formation_energy_with_fermi_level_in_mid_gap_eV": 3.34, "growth_for_these_energies": {"favours_the_defect": "most", "chemical_potentials_from_elements_at_0_K_eV": {"Nb": -9.56}, "in_equilibrium_with": ["O₂ gas at 1000 K and 1 bar", "solid SrO from the Materials Project", "solid Sr₂AlNbO₆ from the Materials Project", "solid Sr₁₀Al₆O₁₉ from the Materials Project"]}, "opposite_growth": {"chemical_potentials_from_elements_at_0_K_eV": {"Nb": 0.0}, "in_equilibrium_with": ["elemental Nb"], "adds_to_formation_energy_eV": 9.56}, "unpaired_electrons": {"+3": null, "+2": null, "+1": 0, "0": 1, "-1": 0, "-5": 0}, "capture_of_a_carrier": {"charge_before": -4, "captures": "electron", "zero_phonon_line_eV": 2.43, "relaxation_energy_eV": 1.0, "mean_phonon_energy_meV": 47, "huang_rhys_factor": 21.4, "classical_barrier_to_nonradiative_capture_eV": 0.51, "emission_peak_if_radiative_eV": 1.43, "emission_width_at_300_K_eV": 0.6}}, "structure": {"cell": {"a": 7.175, "b": 5.821, "c": 19.715, "beta": 97.55}, "sites": [["Sr", "4e", 0.0019, 0.2499, 0.3651], ["Sr", "4e", 0.2115, 0.2205, 0.5463], ["Sr", "4e", 0.3611, 0.7162, 0.7906], ["Sr", "4e", 0.4738, 0.7516, 0.0966], ["Al", "4e", 0.2321, 0.7163, 0.4428], ["Nb", "4e", 0.1609, 0.2406, 0.7111], ["O", "4e", 0.0026, 0.5108, 0.7442], ["O", "4e", 0.049, 0.7099, 0.8747], ["O", "4e", 0.1604, 0.699, 0.0219], ["O", "4e", 0.2526, 0.0844, 0.9431], ["O", "4e", 0.2885, 0.0333, 0.1617], ["O", "4e", 0.2964, 0.5097, 0.1786], ["O", "4e", 0.3212, 0.2239, 0.2948], ["O", "4e", 0.439, 0.6589, 0.9216]], "relaxed_in": "r²SCAN", "starting_structure": "a calculated one from the Materials Project"}, "ground_state": {"method": "r²SCAN", "program": "our DFT code", "energy_above_hull_meV_per_atom": 5, "magnetic_order": "none"}, "notes_on_the_results": {"notes": ["Aligned by the mean electrostatic potential, HSE06's valence-band top lies 0.76 eV below r²SCAN's, and its conduction-band bottom 0.30 eV above r²SCAN's, whose gap is 3.54 eV with the supercell's settings. Unless it is said below, a deep level stays put while those edges move, so its depth changes by that edge's shift.", "The formation energies and levels are from single points in our DFT code with r²SCAN, at the same k-point, on the structures that VASP relaxed: the perfect cell's and the defect's at charges of +3, +2, +1, 0, −1, −2, −3, −4 and −5. The elements' energies are our DFT code's too, as the chemical potentials are. The structures, the spins, the orbitals that decide which states count and the relaxation that follows a capture are VASP's. So are r²SCAN's own gap and band edges above, and the energy by which the perfect crystal traps a carrier, which therefore compares only roughly with the energies here.", "The level (−1/−5) takes more than one electron at once (negative U), and there the charge −2 lies 0.17 eV higher, −3 lies 0.04 eV higher and −4 lies 0.12 eV higher.", "At a charge of −5, its 6 nearest O (at first 1.89 to 2.12 Å away) move by 0.1 to 0.6 Å outwards. At a charge of −1, one O atom nearby moves 1.6 Å, and then has 2 O at 1.46 to 1.50 Å. At a charge of 0, with one unpaired electron and 81% of the atoms' spin on three O, one O atom nearby moves 1.7 Å, and then has 2 O at 1.36 to 1.39 Å. At a charge of +1, one O atom nearby moves 1.7 Å, and then has 1 O at 1.37 Å, and 4 atoms have between them formed 2 O–O bonds of 1.37 Å. At a charge of +2, with one unpaired electron and 56% of the atoms' spin on four O, one O atom nearby moves 1.8 Å, and then has 1 O at 1.33 Å, while one other O atom moves 0.9 Å, and 4 atoms have between them formed 2 O–O bonds of 1.33 Å.", "At a charge of −3 it or the atoms near it can rearrange, but the best such structure that was found misses being stable by 0.04 eV where it comes nearest: one O atom nearby moves 1.1 Å, and then has 1 O at 1.53 Å, while 4 other O atoms move 0.6 to 0.7 Å.", "These energies put the crystal 5 meV per atom above its competing phases of other formulas, which is within the functional's error, so it is taken as level with them, which narrows the chemical potentials' range or fixes them.", "At a charge of −4 the defect can capture an electron from the conduction-band bottom, which frees 2.43 eV. The atoms then move, by 3.6 amu^½ Å in mass-weighted distance, and give 1.00 eV to phonons, so the emission peaks at 1.43 eV. Of that relaxation, 0.21 eV is the correction for the cell's size, mostly for the ions' polarisation beyond it. The motion and its forces are only those within the cell. By the forces that set off that motion, the phonons' mean energy is 47 meV, and so the Huang–Rhys factor is 21. That makes the band 0.51 eV wide at half its height in the cold, and 0.60 eV at 300 K. The two states' parabolas cross 0.51 eV up, which is the classical barrier to capture without light. Any error in HSE06's gap passes into these energies. This capture is at the level (−4/−5), 2.18 eV above the valence-band top and 2.43 eV below the conduction-band bottom. That isn't among the levels above, since the state at a charge of −4 misses being stable by 0.12 eV where it comes nearest. In that state, with one unpaired electron and 63% of the atoms' spin on one O, its 6 nearest O (at first 1.89 to 2.12 Å away) move by up to 0.6 Å outwards. Stiff modes rule the phonons' mean energy, so the Huang–Rhys factor is a lower bound. The electron is taken from its band's edge, though by this method it first traps itself in this crystal, by 0.65 eV, which would lower the zero-phonon line by as much. In our tests in GaN, this method's emission peaks were 0.15 to 0.9 eV too low.", "At a charge of −1, −2 and −3 at least one starting structure didn't settle, or rearranged the whole cell, and is left out. At a charge of −3 or above, the vacancy's holes can bond the anions around it in many ways. So further starting structures brought those anions together, or moved one towards the empty site. The most promising new structures, if any, were also relaxed in r²SCAN, and count where it finds them clearly lower. A still lower one isn't ruled out. At a charge of −5 the correction for the cell's size is 1.0 eV. It takes the charge as a point, and hasn't been tested here at so high a charge, so what rests on that state is less sure than usual.", "With the Fermi level at the valence-band top, Al on Nb's site and a distant vacancy of Al together cost 2.2 eV less by VASP, so there this vacancy may turn into such a pair.", "O₂ is taken as no richer than at 1000 K and 1 bar, and all else is at 0 K. With the Fermi level less than 1.63 eV below the conduction-band bottom its energy is below zero, so it would form until it had pushed the Fermi level back.", "The level (+3/+2) lies inside r²SCAN's own valence band, and would leave the gap if it moved with that edge to HSE06's. By this method, the last hole at a charge of +3 and +2 is bound hardly more deeply, if at all, than one that traps itself in the perfect crystal, which gains 0.84 eV with its self-interaction avoided. So it may belong or pass to the host, and those charges may not be stable. The charge +1 is stable by only 0.09 eV, which is within this method's error, so it may not be stable at all. Its structure at a charge of +3 isn't described here, and may differ by bonds that are broken or made. Only the nearest neighbours are listed, so longer bonds may be left out. In such a compound of Nb, HSE06's gap may be too wide as well as too narrow, and the levels' depths err with it. The edges' error also passes into the formation energies of charged states, and of those with a shallow or localised carrier.", "Separate calculations, on this crystal or similar ones, suggest that, at a charge of +3 or +2, the vacancy may have a lower structure than this search found, in which an atom of another element has left its own site for the empty one. So the values that this is estimated to change most aren't given, and others may be off by some tenths of an eV. The other values and notes are for the structures that were found, which may persist behind a barrier that wasn't calculated."]}, "run_times": {"this_property": ["Our DFT code, r²SCAN single point (56 atoms, 12 k-points): 9 s on 16 vCPUs (AMD EPYC).", "Our DFT code, HSE06 single point with band energies (56 atoms, 8 k-points, bands at 1 k-point): 3.5 min on 32 vCPUs (Intel Xeon).", "Our DFT code, r²SCAN single point with band energies (56 atoms, 24 k-points, bands at 4 k-points): 17 s on 16 vCPUs (AMD EPYC).", "Our DFT code, r²SCAN DFPT Γ-point phonons, permittivity and Born charges with their ground state (56 atoms, 12 k-points, further k-points of its own for the field's response): 4.1 min on 16 vCPUs (AMD EPYC).", "pydefect, finite-size charge corrections, 91 runs: 2 to 5 s each on 4 vCPUs, summing to 4.3 min.", "Our DFT code, r²SCAN single point, 10 runs (1 k-point): from 19 s (112 atoms) to 6.3 min (111 atoms, spin-polarised, charged cell) on 4 vCPUs (Intel Xeon), summing to 31 min.", "Its runs, timed or not, include those on the perfect crystal, and any on an element, but not those behind its hull of competing phases."]}}